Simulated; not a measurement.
{"formula": "LaAtBr2", "space_group": "P2_1/m", "property": "refractive index and optical absorption", "method": {"name": "r²SCAN with spin–orbit coupling, by independent particles, with the shift that would give HSE06's gap without the coupling, and without excitons, local fields or phonons", "program": "dft", "known_error": "In our tests it missed 15 measured gaps of compounds of Tl, Pb or Bi by 0.4 eV on average, mostly too low, and eight refractive indices were 4% too high."}, "notes": ["Each transition is smeared by 0.1 eV, which limits how well an onset is placed.", "r²SCAN misplaces the f levels of La, so the transitions from or to them are unreliable.", "The onsets rest on HSE06's gap, which is too narrow in such halides, and leave out excitons, which lower a real edge and so take back part of that error. In our tests on five, that gap lay from 1.5 eV under the measured edge of absorption to 0.3 above it.", "The remaining notes are on the crystal's structure and ground state.", "Nearly all the compounds of At from which the hull is built are copies of like elements' compounds, so a missing competing phase is likelier than usual.", "Spin–orbit coupling, left out unless a result names it, is strong in At. In our r²SCAN tests it raised four astatides' formation energies by 0.2 eV per At atom, lowered KAtF₄'s by as much, and narrowed the astatides' gaps by up to 0.9 eV.", "The gap of a halide in r²SCAN+rVV10 is typically 25 to 35% too narrow, by our tests.", "With spin–orbit coupling a gap in r²SCAN+rVV10 is usually too narrow, so it needn't be nearer the real one than the gap without."], "structure": {"cell": {"a": 7.791, "b": 4.607, "c": 8.355, "beta": 114.88}, "sites": [["La", "2e", 0.1746, 0.25, 0.3391], ["At", "2e", 0.7593, 0.25, 0.9306], ["Br", "2e", 0.0987, 0.25, 0.6821], ["Br", "2e", 0.6035, 0.25, 0.4085]], "relaxed_in": "r²SCAN+rVV10", "starting_structure": "a guess, made by putting other elements into another crystal's structure, with its cell estimated from like compounds, by learned potentials and a fit to DFT's volumes"}, "values": {"refractive_index_at_long_wavelengths": 2.22, "electronic_permittivity": 4.94, "refractive_index_at_589_nm": 2.34, "refractive_index_at_589_nm_by_polarisation": {"along a": 2.24, "along b": 2.38, "perpendicular to the ab plane": 2.4}, "birefringence_at_long_wavelengths": 0.112, "birefringence_at_589_nm": 0.154, "abbe_number": 12, "onset_of_direct_absorption_at_1_per_μm_eV": 2.92, "onset_above_band_gap_eV": 0.11, "onset_of_direct_absorption_at_10_per_μm_eV": 3.54, "direct_absorption_at_589_nm_per_μm": 0, "efficiency_of_an_ideal_solar_cell_0.5_μm_thick_by_direct_absorption_percent": 5.6}, "ground_state": {"method": "r²SCAN+rVV10", "program": "dft", "energy_above_hull_meV_per_atom": 1, "magnetic_order": "none"}, "notes_on_the_results": {"notes": ["Every transition is moved up by 0.78 eV, which without the coupling would make the least direct gap 3.45 eV, as in HSE06. The coupling narrows r²SCAN's least direct gap by 0.63 eV, to 2.03 eV, which the shift makes 2.82 eV. It narrows r²SCAN's band gap by 0.63 eV, and the same change turns the 3.45 eV in HSE06 into 2.82 eV.", "Some polarisation reaches 1 per μm at 2.89 eV, and at 2.98 eV all of them do, a spread of 0.09 eV. The first polarisation lies along b and the last at 8° from a, 90° apart.", "Up to 10 eV, the mean ε₂, smoothed by 0.1 eV, has peaks of 6.6 at 5.2 eV and 5.7 at 7.8 eV.", "Sunlight (AM1.5G) offers 3.0 mA/cm² above the band gap of 2.82 eV, of which a film 500 nm thick on a mirror, with no reflection at its front, absorbs 2.4. With only the radiative loss of a perfect absorber with that gap, a film's efficiency would be 5.6%.", "Without the coupling, by the same functional and shift, absorption would reach 1 per μm at 3.58 eV, which is 0.13 eV above its band gap of 3.45 eV; the index at 589 nm would be 2.29; the Abbe number would be 17.0; a film's efficiency would be 1.0%."]}, "run_times": {"this_property": ["r²SCAN single point, 2 runs (8 atoms): 8 s (36 k-points) and 25 s (144 k-points) on 4 vCPUs (Intel Xeon).", "r²SCAN single point with band energies, 2 runs (8 atoms, 36 k-points): 13 s (bands at 11 k-points) and 35 s (bands at 96 k-points) on 4 vCPUs (Intel Xeon).", "HSE06 single point with band energies (8 atoms, 45 k-points, bands at 8 k-points): 30 s on 16 vCPUs (Intel Xeon).", "r²SCAN+SOC single point with band energies (8 atoms, 36 k-points, with a search for the band edges over many further k-points): 82 s on 16 vCPUs (AMD EPYC).", "r²SCAN+SOC single point with independent-particle optics (8 atoms, 48 k-points, 1,296-point k-mesh for the optics, 142 empty bands): 67 min on 16 vCPUs (Intel Xeon).", "r²SCAN single point with independent-particle optics (8 atoms, 48 k-points, 1,296-point k-mesh for the optics, 71 empty bands): 69 s on 16 vCPUs (AMD EPYC).", "r²SCAN single point with independent-particle optics (8 atoms, 60 k-points, 71 empty bands, k·p interpolation between the k-points): 10 min on 4 vCPUs (Intel Xeon).", "Together these used 19 vCPU-hours."]}}